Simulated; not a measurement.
{"formula": "LiEu(SO4)2", "space_group": "P-4n2", "property": "dielectric response", "method": {"name": "r²SCAN finite displacements for the vibrations and the Born charges, by forces and Berry phases, and HSE06 perturbation theory for the electronic permittivity, at 0 K, in its magnetic order and averaged over that order's domains", "program": "dft", "known_error": "In our tests of this method on magnetic insulators in which HSE06 gave a value, most of them with a U, the electronic permittivity was typically 5% from the measured one (12 crystals, whose mean errors reached 10%), and the static one typically 7% (15, many measured at room temperature, whose mean errors reached 21%)."}, "notes": ["Perturbation theory here doesn't take r²SCAN with spin, so the electronic permittivity is HSE06's, on the same structure. In our tests HSE06's electronic permittivity was 5% below the measured one in MnO, but 20 and 51% above it in two compounds of Eu.", "The indices and the reflectance, at normal incidence, hold well below the gap and above the vibrations, and the polarisability is by Clausius and Mossotti's relation. A single permittivity is a mean over directions, and the single index and the reflectance follow from the mean electronic permittivity. The principal indices are listed lowest first, and the birefringence is their spread.", "Tensors have x along a and y in the plane of a and b, and a Born tensor is that of the atom at its site's listed position, with a row for each direction of the field. An element's sites are numbered in the structure's order.", "The listed frequencies are harmonic, at Γ and transverse, with each degenerate set given once, and a negative one is imaginary. Stability away from Γ wasn't calculated.", "The remaining notes are on the crystal's structure and ground state.", "r²SCAN puts Eu's filled 4f levels too high, which narrows the gap of a compound of divalent Eu or closes it, and its volume can be 5% too small. It also binds trivalent Eu too weakly, by about 0.6 eV for each Eu atom beyond its usual error, in our test against measurement.", "Beside the open 4f shell of trivalent Ce, Eu or Yb, the gap in r²SCAN usually opens at the 4f levels, and was 4 to 8 times too narrow in our tests on five oxides.", "r²SCAN can choose the wrong magnetic order, or give one to a crystal that really has none."], "caution": "Some of these results are doubtful; see the notes after them.", "values": {"static_permittivity": null, "electronic_permittivity": 2.45, "ionic_permittivity": null, "refractive_index": 1.57, "principal_refractive_indices": [1.542, 1.578, 1.578], "birefringence": 0.036, "reflectance_below_the_gap": 0.049, "electronic_polarisability_Å3_per_formula_unit": 13.8, "static_permittivity_tensor": null, "electronic_permittivity_tensor": [[2.49, 0, 0], [0, 2.49, 0], [0, 0, 2.38]], "born_charges_e": [{"site": "Li", "mean": 0.95, "tensor": [[1.02, -0.45, 0], [-0.45, 1.02, 0], [0, 0, 0.81]]}, {"site": "Eu", "mean": 3.58, "tensor": [[3.42, 0.08, 0], [0.08, 3.42, 0], [0, 0, 3.9]]}, {"site": "S", "mean": 3.98, "tensor": [[4.25, -1.82, 0.07], [-1.82, 4.25, 0.07], [0.52, 0.52, 3.45]]}, {"site": "O1", "mean": -1.39, "tensor": [[-1.93, -0.71, -0.18], [-0.59, -1.41, 0.03], [-0.04, 0.03, -0.83]]}, {"site": "O2", "mean": -1.73, "tensor": [[-1.76, 0.83, -0.97], [0.92, -1.36, 0.71], [-0.91, 0.48, -2.08]]}], "infrared_active_frequencies_cm-1": [-127, 70, 96, 100, 119, 139, 152, 204, 209, 216, 244, 293, 388, 496, 517, 587, 588, 590, 619, 635, 736, 967, 1022, 1035, 1110, 1115, 1139], "permittivity_that_each_adds": null, "other_optical_frequencies_cm-1": [63, 104, 106, 146, 154, 209, 233, 239, 259, 386, 399, 509, 534, 537, 591, 624, 656, 669, 973, 979, 1060, 1124, 1134, 1214], "highest_polar_longitudinal_frequency_cm-1": 1228}, "structure": {"cell": {"a": 7.599, "c": 6.142}, "sites": [["Li", "2c", 0, 0.5, 0.25], ["Eu", "2d", 0, 0.5, 0.75], ["S", "4f", 0.2214, 0.2786, 0.25], ["O", "8i", 0.0949, 0.798, 0.678], ["O", "8i", 0.097, 0.3248, 0.0702]], "relaxed_in": "r²SCAN", "starting_structure": "a measured one from the Crystallography Open Database"}, "ground_state": {"method": "r²SCAN", "program": "dft", "energy_above_hull_meV_per_atom": 128, "magnetic_order": "ferromagnetic", "kind_of_order_is_decided_in_this_method": false}, "notes_on_the_results": {"notes": ["The static permittivity is too unsure to count as a result. A vibration at Γ is imaginary, at 127i cm⁻¹, so in r²SCAN the crystal would distort, unless zero-point motion or heat holds it. The ions' response holds only at a minimum. Moving the atoms along the vibration at 127i cm⁻¹ would lower the space group to Pc or C2, or further, depending on how its components are combined. From the electrons and the real vibrations alone, the static permittivity would be 6.52 in the plane of a and b and 6.62 along c, with a mean of 6.56. That leaves out a polar vibration that came out imaginary or at zero, so a real crystal's value may be far higher for a field along that vibration's dipole.", "The lowest optical vibration's kinetic energy is 74% Li and 22% O, and the highest one's 53% O and 47% S.", "By site, the lowest vibration's kinetic energy is 74% Li and 19% O2.", "Where the gap without exact exchange is narrow or closed, as it is here, HSE06's electronic permittivity can be far off.", "For comparison, the crystal was relaxed again and calculated wholly in PBEsol, with a U of 8.8 eV on Eu. Its volume there is 2.2% smaller. Its gap on the k-mesh is then 2.18 eV. That gives a mean electronic permittivity of 2.64 and no firm static one, with the lowest vibration at 136i cm⁻¹. That relaxation, and any run in PBEsol with phonons or Berry phases, count in this record's times, but not in its values.", "The remaining notes are on the crystal's structure and ground state.", "Its volume ends 9% larger than in the measured structure from which it began, which is beyond the usual error.", "The crystal's relaxation began in space group Pnn2 with 24 atoms in the primitive cell, and ended within 0.03 Å of the higher symmetry of space group P-4n2.", "Its Eu has a moment of about 6 μB, which marks it as trivalent, or nearly so. The real trivalent ion has no moment in its ground state, since its orbital moment, which is left out here, cancels its spin. r²SCAN also puts its one empty majority-spin 4f level at or just above the Fermi level, which closes any real gap or makes it far too narrow.", "The magnetic order is undecided, since the lowest states are too close to rank with confidence.", "The gap depends on the order: in r²SCAN and on the same k-points, another state, with opposed spins and no net moment, has a gap that is 0.06 eV wider."]}, "run_times": {"this_property": ["r²SCAN finite-difference Γ-point phonons with their ground state (24 atoms, 120 k-points, spin-polarised): 10 min on 16 vCPUs (AMD EPYC).", "r²SCAN single point with Berry-phase polarisation, 37 runs (24 atoms, 150 k-points, spin-polarised): 15 s to 2.0 min each on 16 vCPUs, summing to 38 min.", "HSE06 single point (24 atoms, 24 k-points, spin-polarised): 58 s on 16 vCPUs (Intel Xeon).", "HSE06 DFPT permittivity and Born charges with their ground state (24 atoms, 24 k-points, further k-points of its own for the field's response, spin-polarised): 8.2 min on 32 vCPUs (Intel Xeon).", "PBEsol+U single point, 4 runs (24 atoms, spin-polarised): from 12 s (3×3×3 k-mesh, light settings) to 27 s (36 k-points) on 4 vCPUs (AMD EPYC), summing to 82 s.", "PBEsol+U search for the lowest filling of the orbitals, 2 runs (24 atoms, 8 k-points, spin-polarised, light settings): 11 to 43 s each on 4 vCPUs (AMD EPYC).", "PBEsol+U relaxation, 2 runs (24 atoms, spin-polarised): 27 s (120 k-points, 2 steps) and 33 s (36 k-points, 8 steps) on 16 vCPUs (AMD EPYC).", "PBEsol+U single point with band energies, 3 runs (24 atoms, 120 k-points, spin-polarised): from 25 s (bands at 7 k-points) to 40 s (bands at 57 k-points) on 16 vCPUs (AMD EPYC), summing to 92 s.", "PBEsol+U DFPT Γ-point phonons, permittivity and Born charges with their ground state (24 atoms, 48 k-points, 192-point k-mesh for the field's response in a reduced basis, spin-polarised): 59 min on 16 vCPUs (Intel Xeon).", "Together these used 34 vCPU-hours."]}}